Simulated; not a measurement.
{"formula": "Ba2Cu3VS6", "space_group": "C2/c", "property": "electronic permittivity and Born charges", "method": {"name": "HSE06 perturbation theory, with the ions held, on the structure from r²SCAN", "program": "dft", "known_error": "In our tests of HSE06 on 19 crystals without moments, the electronic permittivity was typically 2% from the measured one, and at worst 35% too low."}, "notes": ["The structure's stability wasn't tested in HSE06.", "The remaining notes are on the crystal's structure and ground state.", "r²SCAN puts Cu's and Ag's filled d levels too high, so such a compound's gap is typically 0.6 to 1.1 eV too narrow, and can close."], "caution": "Some of these results are doubtful; see the notes after them.", "structure": {"cell": {"a": 15.148, "b": 8.961, "c": 10.634, "beta": 133.05}, "sites": [["Ba", "8f", 0.1819, 0.0334, 0.0571], ["Cu", "4e", 0, 0.6651, 0.25], ["Cu", "8f", 0.0103, 0.3348, 0.508], ["V", "4e", 0, 0.3609, 0.25], ["S", "8f", 0.1139, 0.5005, 0.9812], ["S", "8f", 0.1214, 0.1871, 0.7399], ["S", "8f", 0.1209, 0.2268, 0.2554]], "relaxed_in": "r²SCAN", "starting_structure": "a calculated one from the Materials Project"}, "values": {"electronic_permittivity": null, "refractive_index": null, "principal_refractive_indices": null, "birefringence": null, "reflectance_below_the_gap": null, "electronic_polarisability_Å3_per_formula_unit": null, "electronic_permittivity_tensor": null, "born_charges_e": null}, "ground_state": {"method": "r²SCAN", "program": "dft", "energy_above_hull_meV_per_atom": 23, "magnetic_order": "none"}, "notes_on_the_results": {"notes": ["Those differ slightly, which adds to the error of any difference between the runs, and can by itself fail a check.", "The numbers that follow are only as calculated, and are too unsure to count as results. The response to a field didn't converge with the k-points of our usual mesh, and no finer one was run.", "Electronic permittivity ε∞, with the ions held: 6.60 along b, and from 5.72 to 7.26 in the plane of a and c, with a mean of 6.53. Well below the gap and above the vibrations, the mean gives a refractive index of 2.555, and the birefringence is 0.304.", "Born charges in e, as means over directions, with their range over an element's sites: Ba +3.10, Cu +0.48 to +0.54, V +2.29, S −2.32 to −1.19.", "Where the gap without exact exchange is narrow or closed, as it is here, HSE06's electronic permittivity can be far off."]}, "run_times": {"this_property": ["HSE06 single point (24 atoms, 16 k-points): 34 s on 16 vCPUs (AMD EPYC).", "HSE06 DFPT permittivity and Born charges with their ground state (24 atoms, 16 k-points): 32 min on 32 vCPUs (AMD EPYC).", "r²SCAN DFPT permittivity and Born charges with their ground state (24 atoms, 16 k-points): 5.5 min on 16 vCPUs (AMD EPYC).", "r²SCAN DFPT permittivity and Born charges with their ground state (24 atoms, 45 k-points, further k-points of its own for the field's response): 69 s on 16 vCPUs (AMD EPYC).", "Together these used 19 vCPU-hours."]}}